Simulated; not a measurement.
{"formula": "Y2CuAg", "space_group": "Amm2", "property": "plasma frequency and Fermi velocity", "method": {"name": "r²SCAN", "program": "The DFT code and BoltzTraP2 26.3.1", "known_error": "In our tests on 28 metals, its plasma frequencies missed the measured ones by 13% in the median and were mostly too high, most of all in the magnets Fe and FeSn, at 1.7 and 2.6 times the measured."}, "notes": ["BoltzTraP2 interpolated the bands from 914 irreducible k-points. The sums over the Fermi surface are at 300 K, without spin–orbit coupling. The plasma frequency is Drude's, unscreened. All electrons are taken to have one mean free path λ, which isn't calculated. Correlations that make electrons heavier are left out."], "values": {"plasma_frequency_eV": 3.68, "rms_fermi_velocity_1e5_m_per_s": 3.7, "resistivity_times_mean_free_path_1e-16_ohm_m2": 14.4, "lowest_plasma_frequency_eV": 3.41, "highest_plasma_frequency_eV": 3.9, "resistivity_times_mean_free_path_along_best_axis_1e-16_ohm_m2": 12.5, "resistivity_times_mean_free_path_along_worst_axis_1e-16_ohm_m2": 18.1}, "structure": {"cell": {"a": 4.637, "b": 3.761, "c": 10.64}, "sites": [["Y", "2a", 0, 0, 0], ["Y", "2b", 0.5, 0, 0.28], ["Cu", "2a", 0, 0, 0.7165], ["Ag", "2b", 0.5, 0, 0.5647]], "relaxed_in": "r²SCAN", "starting_structure": "a calculated one from the Alexandria database"}, "ground_state": {"method": "r²SCAN", "program": "dft", "energy_above_hull_meV_per_atom": 40, "magnetic_order": "none"}, "notes_on_the_results": {"notes": ["The plasma frequency is 3.90 eV along b, 3.70 along a and 3.41 along c, with a root mean square of 3.68. On their own k-mesh, these sums have 0.88 states per eV and atom at the Fermi level.", "The resistivity times λ is 12.5 × 10⁻¹⁶ Ω m² along b, 13.7 along a and 18.1 along c, with a harmonic mean of 14.4.", "The remaining notes are on the crystal's structure and ground state.", "Another structure of this formula, one built by analogy with a form of Tb₂CuAg, in space group P4/mmm, lies 28 meV per atom below the crystal."]}, "run_times": {"this_property": ["r²SCAN single point with band energies, 4 runs (4 atoms, 480 k-points): from 15 s (bands at 136 k-points) to 27 s (bands at 320 k-points) on 4 vCPUs (Intel Xeon), summing to 87 s.", "r²SCAN single point with band energies (4 atoms, 480 k-points, bands at 914 k-points): 12 s on 16 vCPUs (Intel Xeon).", "BoltzTraP2, band interpolation and Boltzmann transport, 3 runs (4 atoms, 4 bands): from 3 s (136 irreducible k-points) to 5 s (914 irreducible k-points) on 4 vCPUs (AMD EPYC), summing to 12 s.", "Together these used 9.8 vCPU-minutes."]}}